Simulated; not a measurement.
{"material": "amorphous Si₆₆Ge₂₈Ca₆ oxide", "family": "silicate glasses and oxynitrides", "design": {"base": "Si", "second": "Ge", "second_percent": 28, "third": "Ca", "third_percent": 6, "fourth": null, "fourth_percent": 0, "nitrogen": 0}, "nominal_atomic_percent": {"Ca": 2.04, "Ge": 9.52, "O": 65.99, "Si": 22.45}, "method": "One cell of this glass, which learned potentials quenched from the melt and DFT then relaxed. One cell's values scatter about the glass's. Springs kept the hot anions from pairing. So fast a quench leaves more disorder than a real glass has, and the composition may really crystallise or unmix. VASP then calculated the cells in r²SCAN+rVV10 at one k-point, without spin. A cell counts as relaxed if no force is over 0.15 eV/Å. A learned potential proposes how the ions follow a strain or a field, and directions in which it slides are pinned. That can leave one cell's modulus a fifth too high. The moduli are Voigt's averages, an upper bound. Neighbours are counted within 1.32 times the cation's usual distance to its three nearest anions, and their means are over the cations. The mean bond length averages each kind of bond's median. The formation energy is from the elements' crystals and molecules, whose runs had their own cutoff and k-meshes, with no correction. The electrons' responses are plain r²SCAN's. The spectrum is of independent electrons on a finer mesh, with the empty bands raised by HSE06's shift. Tauc's line is fitted where α is 30,000 to 200,000 per cm, and no gap is given where it ends well below the cells' lowest transitions. The index is at 633 nm, from ε∞ in a finite field, with that spectrum's dispersion.", "check_against_measurements": {"summary": "Against measurements on dense films and bulk glasses of oxides and oxynitrides, this method's mean error, and its root-mean-square error in a change, were: density 1% low and 5% (45 cases); Young's modulus 18% low and 21% (29 cases); index 1% high and 3% (34 cases); dielectric constant κ 3% low and 37% (76 cases); Tauc gap 13% low and 23% (31 cases, and 1 with no value). Over amorphous materials of all sorts, they were 1% high and 2% for 50 bond lengths, and 1% high and 13% for 53 coordination numbers. No formation energy or thermal conductivity was compared.", "properties": {"density": {"bar": "met", "least_change_taken_as_resolved": "12%"}, "Young's modulus": {"bar": "missed, with an error in a change of 21% (23% among films), against a bar of 11% and 64% for predicting no change", "least_change_taken_as_resolved": "26%"}, "refractive index": {"bar": "missed, with an error in a change of 4.1% among films, against a bar of 3.5% and 19% for predicting no change", "least_change_taken_as_resolved": "7%"}, "dielectric constant κ": {"bar": "missed, with an error in a change of 37% (45% among films), against a bar of 15% and 90% for predicting no change", "least_change_taken_as_resolved": "57%"}, "Tauc gap": {"bar": "missed, with an error in a change of 23%, against a bar of 9% and 39% for predicting no change", "least_change_taken_as_resolved": "26%"}, "mean bond length": {"bar": "missed, with an error in a change of 2.7% among films, against a bar of 2% and 22% for predicting no change", "least_change_taken_as_resolved": "4%"}, "mean coordination number": {"bar": "missed, with an error in a change of 13% (15% among films), against a bar of 10% and 69% for predicting no change", "least_change_taken_as_resolved": "17%"}}}, "atoms_in_the_cell": {"Ca": 2, "Ge": 10, "O": 66, "Si": 22}, "density_g_per_cm3": 2.719, "youngs_modulus_gpa": 52.61, "mean_coordination": 4.118, "mean_bond_length_angstrom": 1.723, "formation_energy_ev_per_atom": -2.633, "bulk_modulus_gpa": 35.009, "shear_modulus_gpa": 21.052, "failures": [], "structure_from_the_learned_potential": {"cubic_cell_side_angstrom": 11.521, "positions_angstrom": {"Ca": [[8.778, 7.566, 5.806], [9.275, 7.035, 2.816]], "Ge": [[7.414, 10.659, 3.208], [9.612, 9.937, 10.451], [6.736, 2.405, 6.54], [8.567, 4.09, 4.708], [5.972, 8.181, 2.903], [10.671, 10.023, 7.663], [3.498, 6.138, 11.026], [3.524, 6.284, 6.8], [0.329, 8.978, 3.814], [3.879, 3.189, 6.312]], "O": [[2.159, 0.316, 8.633], [0.562, 6.824, 9.193], [4.344, 7.073, 8.13], [2.705, 0.829, 3.879], [2.889, 11.153, 6.253], [5.229, 5.914, 11.159], [0.448, 2.153, 3.971], [8.221, 2.74, 9.392], [0.356, 4.2, 11.418], [8.464, 1.494, 0.152], [10.428, 5.709, 1.639], [2.398, 3.258, 2.603], [9.608, 10.668, 6.455], [5.901, 3.303, 10.545], [0.811, 9.992, 7.29], [7.274, 9.901, 7.427], [2.683, 5.282, 9.741], [7.916, 9.758, 10.038], [7.538, 10.648, 4.931], [3.408, 7.831, 10.498], [8.823, 9.849, 2.536], [2.558, 3.119, 5.2], [3.437, 9.758, 4.153], [1.767, 2.37, 10.086], [10.656, 2.209, 10.166], [6.958, 3.045, 1.615], [2.915, 5.387, 0.98], [10.249, 8.291, 7.806], [5.896, 9.942, 2.855], [1.696, 7.881, 3.589], [11.372, 9.584, 2.216], [3.107, 9.413, 8.344], [3.857, 2.901, 0.527], [0.447, 4.195, 8.812], [4.433, 4.864, 6.37], [7.442, 0.718, 2.52], [10.357, 10.852, 9.158], [7.282, 7.691, 3.915], [10.469, 8.227, 4.491], [7.501, 7.598, 8.426], [5.236, 2.27, 5.627], [4.16, 1.373, 9.929], [9.388, 2.658, 4.085], [7.986, 3.58, 6.286], [9.978, 10.782, 0.366], [10.333, 0.541, 2.686], [9.528, 6.169, 9.119], [4.368, 7.523, 3.178], [7.0, 4.254, 3.926], [5.503, 9.088, 9.325], [3.387, 7.52, 5.605], [7.095, 5.071, 8.951], [7.583, 0.92, 6.841], [5.841, 1.062, 0.389], [1.921, 5.752, 7.245], [6.201, 7.95, 1.162], [0.947, 10.448, 4.571], [10.347, 8.345, 10.457], [5.987, 2.871, 8.038], [7.688, 6.749, 10.924], [9.272, 4.019, 11.445], [3.169, 2.664, 7.818], [10.692, 3.003, 1.826], [9.291, 5.633, 4.779], [7.005, 5.598, 1.665], [4.808, 4.344, 2.51]], "Si": [[6.419, 4.292, 2.446], [10.577, 4.35, 0.9], [2.271, 10.596, 7.638], [2.49, 10.956, 4.682], [3.209, 8.146, 4.119], [1.402, 5.497, 8.757], [2.828, 1.71, 9.075], [6.817, 3.513, 9.247], [7.94, 6.344, 9.389], [7.192, 1.534, 1.16], [7.033, 9.122, 8.832], [6.474, 6.541, 0.452], [10.585, 2.1, 3.136], [7.997, 10.968, 6.422], [0.412, 3.224, 10.132], [3.475, 3.992, 1.653], [4.068, 8.358, 9.086], [9.167, 2.591, 10.692], [10.591, 7.391, 9.168], [10.161, 10.625, 1.969], [4.919, 2.141, 11.118], [2.047, 2.332, 3.89]]}}, "structure_relaxed_by_dft": {"cubic_cell_side_angstrom": 11.485, "positions_angstrom": {"Ca": [[8.636, 7.563, 5.831], [9.219, 7.037, 2.841]], "Ge": [[7.376, 10.625, 3.184], [9.656, 9.919, 10.402], [6.706, 2.377, 6.509], [8.528, 4.092, 4.713], [5.911, 8.169, 2.885], [10.682, 9.986, 7.599], [3.503, 6.128, 10.98], [3.575, 6.261, 6.768], [0.284, 8.958, 3.867], [3.869, 3.165, 6.302]], "O": [[2.131, 0.297, 8.597], [0.607, 6.807, 9.118], [4.393, 7.039, 8.108], [2.682, 0.846, 3.84], [2.896, 11.143, 6.214], [5.233, 5.891, 11.131], [0.419, 2.159, 3.964], [8.16, 2.686, 9.342], [0.318, 4.206, 11.375], [8.419, 1.475, 0.157], [10.342, 5.675, 1.669], [2.359, 3.281, 2.602], [9.636, 10.7, 6.416], [5.862, 3.287, 10.51], [0.865, 9.875, 7.253], [7.348, 9.806, 7.367], [2.712, 5.248, 9.692], [7.957, 9.732, 9.992], [7.564, 10.603, 4.901], [3.426, 7.821, 10.452], [8.754, 9.803, 2.453], [2.534, 3.112, 5.2], [3.394, 9.731, 4.107], [1.744, 2.353, 10.071], [10.602, 2.206, 10.117], [6.934, 3.064, 1.609], [2.892, 5.401, 0.974], [10.21, 8.267, 7.773], [5.834, 9.934, 2.861], [1.637, 7.833, 3.673], [11.315, 9.519, 2.241], [3.176, 9.396, 8.283], [3.821, 2.909, 0.526], [0.458, 4.179, 8.766], [4.471, 4.829, 6.339], [7.404, 0.742, 2.544], [10.398, 10.825, 9.103], [7.212, 7.693, 3.92], [10.363, 8.251, 4.549], [7.509, 7.547, 8.403], [5.205, 2.22, 5.593], [4.132, 1.35, 9.903], [9.325, 2.655, 4.068], [7.974, 3.543, 6.293], [10.016, 10.771, 0.354], [10.27, 0.518, 2.711], [9.539, 6.127, 9.098], [4.302, 7.497, 3.118], [6.941, 4.222, 3.954], [5.543, 9.071, 9.291], [3.456, 7.522, 5.593], [7.086, 5.04, 8.929], [7.525, 0.886, 6.853], [5.796, 1.062, 0.42], [1.969, 5.715, 7.192], [6.19, 7.953, 1.147], [0.919, 10.448, 4.574], [10.376, 8.316, 10.417], [5.928, 2.868, 7.99], [7.695, 6.72, 10.904], [9.202, 4.004, 11.391], [3.128, 2.661, 7.803], [10.623, 2.962, 1.796], [9.215, 5.653, 4.782], [6.977, 5.609, 1.706], [4.772, 4.344, 2.512]], "Si": [[6.382, 4.291, 2.465], [10.501, 4.329, 0.899], [2.296, 10.551, 7.594], [2.471, 10.941, 4.65], [3.176, 8.117, 4.108], [1.434, 5.466, 8.699], [2.797, 1.691, 9.053], [6.768, 3.488, 9.206], [7.949, 6.298, 9.372], [7.154, 1.543, 1.174], [7.072, 9.082, 8.798], [6.473, 6.53, 0.462], [10.522, 2.085, 3.129], [8.016, 10.934, 6.389], [0.395, 3.219, 10.094], [3.438, 4.004, 1.649], [4.11, 8.338, 9.048], [9.109, 2.566, 10.644], [10.592, 7.36, 9.122], [10.126, 10.58, 1.959], [4.88, 2.13, 11.092], [2.017, 2.345, 3.88]]}}, "run_times": ["melt and quench on the learned potential PET-MAD-S 1.6 (with VASP's single points, to correct its pressure), 6 runs (97 to 103 atoms): 7,987 to 11,046 s each on 4 vCPUs (AMD EPYC).", "r²SCAN+rVV10 relaxation in VASP, 6 runs (97 to 103 atoms): 788 to 1,250 s each on 16 vCPUs (AMD EPYC, Intel Xeon).", "r²SCAN response to a field in VASP, 4 runs (97 to 103 atoms): 1,914 to 2,520 s each on 16 vCPUs (AMD EPYC).", "r²SCAN+rVV10 force constants in VASP, 4 runs (97 to 103 atoms): 1,339 to 1,993 s each on 16 vCPUs (AMD EPYC).", "r²SCAN+rVV10 elastic constants in VASP, 6 runs (97 to 103 atoms): 1,820 to 2,894 s each on 16 vCPUs (AMD EPYC, Intel Xeon).", "HSE06 levels in VASP, 4 runs (97 to 103 atoms): 187 to 328 s each on 16 vCPUs (AMD EPYC, Intel Xeon).", "r²SCAN optical spectrum in VASP, 4 runs (97 to 103 atoms): 857 to 1,186 s each on 16 vCPUs (AMD EPYC, Intel Xeon).", "r²SCAN response to a field in VASP (again, by damped steps, as the Born charges had missed their sum rule), 2 runs (97 atoms): 2,378 to 4,440 s each on 16 vCPUs (AMD EPYC)."]}